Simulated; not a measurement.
{"formula": "Gd2HfN3", "space_group": "P-3m1", "property": "optical response and colour of a metal", "method": {"name": "r²SCAN", "program": "dft", "known_error": "In our tests on 21 metals, its reflectance near 633 nm missed the measured one by 4 percentage points in the median, but by 19 to 28 in copper, TiN and AuAl₂, and in an earlier test by 38 in VN."}, "notes": ["The spectrum is that of independent particles, without local fields or spin–orbit coupling. The free electrons' damping isn't calculated, but taken as 0.1 eV. The transitions between bands are smeared by 0.1 eV, and their lifetimes, which would smooth peaks and dips, are left out.", "A reflectance is a flat surface's at normal incidence, and the colour is that of its mirror reflection in daylight. They and ε are means over polarisations. The film is free-standing and has that mean ε, and the sunlight is AM1.5G. The sphere is far smaller than the wavelength, and a value for a range is a mean over photon energy. The dip is the lowest clear local minimum from 390 to 750 nm, and its place is only rough.", "These are the figures of the magnetic order that is given, and can change much with that order. The plasma energy and colour can be far off if the moments are false. r²SCAN misplaces the f levels of Gd, so the transitions from or to them are unreliable.", "The lowest plasmon is taken as the first energy at which ε₁ rises through zero with an ε₂ under 2, or under 5 if that zero is sharp. The strongest peak of energy loss can lie far higher.", "The remaining notes are on the crystal's structure and ground state.", "r²SCAN can choose the wrong magnetic order in a metal."], "caution": "The crystal's structure or ground state is in some doubt; see the notes after the results.", "values": {"unscreened_plasma_energy_of_free_electrons_eV": 4.7, "least_unscreened_plasma_energy_over_polarisations_eV": 3.56, "polarisation_of_plasmon_and_onset": "across c", "lowest_plasmon_eV": 1.87, "interband_onset_eV": 0.33, "width_of_clear_window_above_plasmon_eV": 0.52, "reflectance_percent": {"450 nm": 21, "550 nm": 10, "633 nm": 9, "650 nm": 15}, "permittivity_at_633_nm": {"ε1": 0.61, "ε2": 1.1}, "dip_in_reflectance": {"wavelength_nm": 600, "reflectance_percent": 6}, "interband_ε2": {"0.5 eV": 43, "0.75 eV": 15, "1 eV": 4.6, "1.25 eV": 2.2, "1.5 eV": 1.3, "2 eV": 0.84, "3 eV": 4.1, "5 eV": 5.0}, "colour_CIELAB": {"L*": 39, "a*": 3, "b*": -24, "C*": 24}, "sunlight_absorbed_by_an_opaque_piece_percent": 49, "daylight_through_a_10_nm_film_percent": 86, "width_of_hyperbolic_range_eV": 0.0, "absorption_of_a_small_sphere_in_water_um2_per_um3": {"400 to 700 nm": 11, "700 to 1350 nm": 30}, "mean_interband_ε2_from_800_to_2500_nm": 11}, "structure": {"cell": {"a": 3.371, "c": 8.441}, "sites": [["Gd", "2d", "1/3", "2/3", 0.33], ["Hf", "1a", 0, 0, 0], ["N", "1b", 0, 0, 0.5], ["N", "2d", "1/3", "2/3", 0.8577]], "relaxed_in": "r²SCAN", "starting_structure": "a calculated one from the Open Quantum Materials Database"}, "ground_state": {"method": "r²SCAN", "program": "dft", "energy_above_hull_meV_per_atom": 11, "magnetic_order": "antiferromagnetic", "kind_of_order_is_decided_in_this_method": false}, "notes_on_the_results": {"notes": ["The free electrons' plasma energy is 4.70 eV (5.2 across c and 3.6 along c). The plasmon is given for light polarised across c, where the crystal conducts best. With the transitions between bands, the lowest plasmon lies at 1.87 eV, where that polarisation's ε₁ rises through zero and ε₂, with the free electrons' part, is 1.0. By axis, the lowest plasmons are: 1.87 eV across c and 1.96 eV (a zero at 0.36 eV is too damped) along c.", "Up to 8 eV, the mean ε₂ of the transitions between bands has local peaks of 46 at 0.6 eV and 5.1 at 3.5 eV. For light polarised across c, the ε₂ of the transitions between bands first reaches 1 at 0.33 eV. It stays under 1 from the plasmon up to 2.39 eV, which is a clear window of 0.52 eV.", "At 633 nm, by axis, ε is 0.90 + 0.92i across c and 0.03 + 1.6i along c. Depending on the polarisation, it reflects 4% across c and 18% along c, a contrast of 13 points by the unrounded values.", "Between 0.5 and 5 eV, a small sphere of it in water absorbs with its most prominent peak at 1.60 eV, where its cross-section for each volume is 101 μm² per μm³ and ε is −3.3 + 1.3i for the polarisation that absorbs most. The sphere's plasmon needs ε₁ near −3.5 and a small ε₂.", "From 0.37 eV to 0.52 eV, ε₁ is negative for one polarisation and positive for another, and that is the widest of several such stretches. But to count as hyperbolic it has to be larger in size than ε₂ in both, and no such range is 0.05 eV wide. Within that stretch it comes nearest at 0.43 eV, where ε is −119 + 39i across c and 32 + 74i along c.", "The remaining notes are on the crystal's structure and ground state.", "The magnetic order is undecided, since the lowest states are too close to rank with confidence."]}, "run_times": {"this_property": ["r²SCAN single point with independent-particle optics (6 atoms, 1,125 k-points, 96 bands, k·p interpolation between the k-points, spin-polarised): 1.8 min on 4 vCPUs (AMD EPYC)."]}}